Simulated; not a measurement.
{"formula": "Ti2TeSe6", "space_group": "C2/m", "property": "Seebeck coefficient against doping and temperature", "of": {"carriers": "electrons"}, "method": {"name": "Boltzmann equation at a constant relaxation time, on r²SCAN's bands with spin–orbit coupling and without rVV10", "program": "The DFT code and BoltzTraP2 26.3.1", "known_error": "In our tests on six undoped semimetals at 300 K, it had the wrong sign in four, and missed the measured coefficients by 9 to 177 μV/K. In later tests with the DFT code on ScAs and WSi₂, whose bands overlap by over 1 eV, it had the right signs, and missed their small coefficients by up to 7 μV/K. In our tests on 18 doped crystals with gaps under 1 eV in r²SCAN, it missed 76 measured coefficients by 24 μV/K in the median, and nine in ten by under 100."}, "notes": ["BoltzTraP2 interpolated the bands from 339 k-points that symmetry leaves distinct, and misses further points near the edges by about 1 meV.", "The undoped values hang on the gap, and the coefficient above all on the assumption that electrons and holes have the same relaxation time.", "Each mass is that of one parabolic band with as many electrons and the same conductivity or Seebeck coefficient. Those are of the electrons alone, and count the undoped crystal's own among them.", "The values without an axis are for grains of all orientations side by side. In so low a symmetry the axes are the conductivity's principal ones, which are found anew at each doping and temperature.", "While one sign of carrier conducts, the coefficient depends on how the relaxation time changes with energy, and not on its length. The second set of values has scattering in proportion to the density of states, which in doped crystals missed measurements by more, nearly always falling short, and sometimes had the wrong sign.", "Doping only moves the Fermi level in the static crystal's bands, which is crude at 10²¹ per cm³. Phonon drag and polarons are left out, and whether the crystal can be so doped or so heated isn't calculated."], "caution": "Some of these results are doubtful; see the notes after them.", "structure": {"cell": {"a": 16.491, "b": 3.671, "c": 7.564, "beta": 104.19}, "sites": [["Ti", "4i", 0.3268, 0, 0.6551], ["Te", "2a", 0, 0, 0], ["Se", "4i", 0.1716, 0, 0.1033], ["Se", "4i", 0.1694, 0, 0.5819], ["Se", "4i", 0.4891, 0, 0.7245]], "relaxed_in": "r²SCAN+rVV10", "starting_structure": "a calculated one from the Alexandria database"}, "values": {"net_doping_per_cm3": [1e+18, 1e+19, 1e+20, 1e+21], "seebeck_coefficient_microvolt_per_K": {"300 K": [-4, -108, -153, -92], "600 K": [6, -13, -152, -139], "900 K": [15, 9, -53, -158]}, "seebeck_coefficient_with_scattering_by_density_of_states_microvolt_per_K": {"300 K": [105, 54, -85, 26], "600 K": [88, 86, 36, -17], "900 K": [73, 73, 70, -4]}, "seebeck_coefficient_by_axis_microvolt_per_K": {"best conducting": {"300 K": [-80, -167, -154, -72], "600 K": [-52, -71, -177, -120], "900 K": [-18, -25, -86, -147]}, "second": {"300 K": [111, 15, -147, -147], "600 K": [76, 61, -109, -183], "900 K": [44, 39, -21, -185]}, "third": {"300 K": [53, -44, -168, -54], "600 K": [63, 46, -101, -100], "900 K": [80, 76, 27, -116]}}, "conductivity_over_relaxation_time_1e18_per_ohm_m_s": {"300 K": [0.75, 0.8, 3.5, 23], "600 K": [3.1, 3.1, 3.8, 19], "900 K": [6.5, 6.5, 6.5, 17]}, "conductivity_over_relaxation_time_by_axis_1e18_per_ohm_m_s": {"best conducting": {"300 K": [1.3, 1.6, 7.9, 46], "600 K": [5.0, 5.0, 7.3, 37], "900 K": [10, 10, 11, 30]}, "second": {"300 K": [0.78, 0.68, 2.1, 19], "600 K": [3.5, 3.4, 3.3, 18], "900 K": [7.8, 7.7, 7.3, 18]}, "third": {"300 K": [0.17, 0.16, 0.61, 3.4], "600 K": [0.76, 0.74, 0.79, 2.9], "900 K": [1.6, 1.6, 1.5, 2.5]}}, "undoped_seebeck_coefficient_microvolt_per_K": {"300 K": 9, "600 K": 8, "900 K": 15}, "undoped_seebeck_coefficient_with_scattering_by_density_of_states_microvolt_per_K": {"300 K": 108, "600 K": 88, "900 K": 73}, "undoped_seebeck_coefficient_by_axis_microvolt_per_K": {"best conducting": {"300 K": -67, "600 K": -50, "900 K": -18}, "second": {"300 K": 119, "600 K": 78, "900 K": 44}, "third": {"300 K": 63, "600 K": 64, "900 K": 80}}, "undoped_conductivity_over_relaxation_time_1e18_per_ohm_m_s": {"300 K": 0.76, "600 K": 3.1, "900 K": 6.5}, "undoped_conductivity_over_relaxation_time_by_axis_1e18_per_ohm_m_s": {"best conducting": {"300 K": 1.3, "600 K": 5.0, "900 K": 10}, "second": {"300 K": 0.8, "600 K": 3.5, "900 K": 7.8}, "third": {"300 K": 0.17, "600 K": 0.76, "900 K": 1.6}}, "undoped_carriers_of_each_sign_per_cm3": {"300 K": 8e+18, "600 K": 4.3e+19, "900 K": 1.2e+20}, "fermi_level_above_the_conduction_band_bottom_eV": {"300 K": [-0.04, -0.03, 0.04, 0.16], "600 K": [-0.07, -0.07, -0.02, 0.13], "900 K": [-0.1, -0.1, -0.07, 0.09]}, "conductivity_mass_in_electron_masses": {"300 K": [0.76, 0.77, 0.81, 1.2], "600 K": [1.1, 1.1, 1.1, 1.5], "900 K": [1.5, 1.5, 1.5, 1.7]}, "seebeck_mass_in_electron_masses": {"300 K": [1.4, 1.4, 1.4, 3.3], "600 K": [2.0, 2.0, 2.1, 2.8], "900 K": [2.4, 2.4, 2.4, 2.6]}, "highest_power_factor_over_relaxation_time_1e10_W_per_m_K2_s": {"300 K": 19, "600 K": 37, "900 K": 42}, "doping_at_that_power_factor_per_cm3": {"300 K": 1e+21, "600 K": 1e+21, "900 K": 1e+21}, "seebeck_coefficient_at_that_power_factor_microvolt_per_K": {"300 K": -92, "600 K": -139, "900 K": -158}, "with_a_coefficient_of_at_least_100_microvolt_per_K": {"highest_power_factor_over_relaxation_time_1e10_W_per_m_K2_s": {"300 K": 17}, "doping_at_that_power_factor_per_cm3": {"300 K": 7e+20}, "seebeck_coefficient_at_that_power_factor_microvolt_per_K": {"300 K": -100}}, "gap_of_these_bands_eV": 0.05}, "ground_state": {"method": "r²SCAN+rVV10", "program": "dft", "energy_above_hull_meV_per_atom": 30, "magnetic_order": "none"}, "notes_on_the_results": {"notes": ["The undoped crystal's own electrons and holes change the coefficient by 10 μV/K or more up to 10¹⁹ per cm³ at 300 K, up to 10²⁰ at 600 K and up to 10²¹ at 900 K, and the second set's often at heavier doping and lower temperature too. Those values, of which some even have their sign reversed, hang on the gap, and on giving electrons and holes the same relaxation time. r²SCAN usually makes a gap too narrow. HSE06 gives these bands a gap of 0.38 eV.", "The bands have a gap of 0.05 eV, against a gap of 0.08 eV without spin–orbit coupling. A narrow gap or an overlap can change much with the method, and these results with it.", "Within 0.3 eV of their bottom, the conduction bands have minima at Γ (one valley), at a point near k = (0.01, 0.36, 0) (2 valleys, 0.16 eV higher), at the zone-boundary point k = (0.5, 0.5, 0) (2 valleys, 0.16 eV higher) and at a point near k = (0, 0.44, 0) (2 valleys, 0.26 eV higher). Here k is in the reciprocal axes of the conventional cell. Valleys with a barrier of under 15 meV between them count as one.", "The highest power factor is sought among the dopings of 10¹⁷ to 10²¹ per cm³ that give the coefficient the carriers' own sign, and leave the Fermi level within 0.5 eV of the gap. At 300, 600 and 900 K it is still rising at one of those limits. At 300 K its coefficient is under 100 μV/K in size, so the carriers' own conduction of heat would leave a poor thermoelectric.", "The remaining notes are on the crystal's structure and ground state.", "In r²SCAN+rVV10, a gap as narrow as this crystal's is often half the real one, or less."]}, "run_times": {"this_property": ["r²SCAN single point, 2 runs (9 atoms): 11 s (36 k-points) and 24 s (200 k-points) on 4 vCPUs (AMD EPYC).", "r²SCAN single point with band energies (9 atoms, 108 k-points, bands at 179 k-points): 13 s on 16 vCPUs (AMD EPYC).", "r²SCAN single point with band energies (9 atoms, 108 k-points, bands at 22 k-points): 20 s on 4 vCPUs (AMD EPYC).", "r²SCAN+SOC single point with band energies, 3 runs (9 atoms, 96 k-points): from 14 s (bands at 58 k-points) to 43 s (bands at 196 k-points) on 16 vCPUs (AMD EPYC), summing to 82 s.", "BoltzTraP2, band interpolation and Boltzmann transport (9 atoms, 9 bands, 339 irreducible k-points): 5 s on 4 vCPUs (Intel Xeon).", "BoltzTraP2, band interpolation and search for valleys (9 atoms, 9 bands, 339 irreducible k-points): 3 s on 4 vCPUs (Intel Xeon).", "Together these used 30 vCPU-minutes."]}}